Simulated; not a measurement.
{"formula": "ZrH2Cl6", "space_group": "C2/c", "property": "band gap", "method": {"name": "HSE06, without phonons or spin–orbit coupling, but for the values that name the coupling", "program": "dft"}, "notes": ["Coordinates of k are in the reciprocal axes of the conventional cell."], "structure": {"cell": {"a": 12.425, "b": 11.044, "c": 6.143, "beta": 97.52}, "sites": [["Zr", "4e", 0, 0.113, 0.25], ["H", "8f", 0.1262, 0.4783, 0.463], ["Cl", "8f", 0.1125, 0.0711, 0.6087], ["Cl", "8f", 0.1227, 0.2471, 0.1234], ["Cl", "8f", 0.1299, 0.4108, 0.6367]], "relaxed_in": "r²SCAN+rVV10", "starting_structure": "a calculated one from the Alexandria database"}, "values": {"band_gap_eV": 4.69, "gap_type": "indirect", "valence_top_at": "zone-boundary point k = (1, 0, 0)", "conduction_bottom_at": "zone-boundary point k = (0.5, 0.5, −0.5)", "least_direct_gap_eV": 4.81, "least_direct_gap_at": "zone-boundary point k = (1, 0, 0)", "band_gap_with_spin_orbit_eV": 4.68}, "ground_state": {"method": "r²SCAN+rVV10", "program": "dft", "energy_above_hull_meV_per_atom": 8, "band_gap_eV": 3.79, "magnetic_order": "none"}, "notes_on_the_results": {"notes": ["The gap with spin–orbit coupling is HSE06's, less the 0.01 eV that the coupling takes from the gap in r²SCAN on this structure."], "on_the_method": {"known_error": "In our tests on ten ionic halides to which it gave 4 to 6 eV, HSE06 was 1.1 to 2.6 eV narrower than the measured band gap."}}, "run_times": {"this_property": ["HSE06 single point with band energies (18 atoms, 12 k-points, bands at 4 k-points): 20 s on 16 vCPUs (Intel Xeon).", "r²SCAN single point (18 atoms, 24 k-points): 10 s on 4 vCPUs (Intel Xeon).", "r²SCAN single point (18 atoms, 90 k-points): 6 s on 16 vCPUs (Intel Xeon).", "r²SCAN single point with band energies, 2 runs (18 atoms, 24 k-points): 8 s (bands at 82 k-points) and 15 s (bands at 78 k-points) on 16 vCPUs.", "r²SCAN single point with band energies (18 atoms, 24 k-points, bands at 17 k-points): 17 s on 4 vCPUs (Intel Xeon).", "r²SCAN+SOC single point with band energies (18 atoms, 24 k-points, with a search for the band edges over many further k-points): 18 s on 16 vCPUs (Intel Xeon).", "Together these used 20 vCPU-minutes.", "Of these, the runs added for a study of the band edges with spin–orbit coupling (methods run: r²SCAN, r²SCAN+SOC) used 14 vCPU-minutes.", "A calculation may also rest on runs that weren't added for it."]}}